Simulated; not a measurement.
{"formula": "InAs", "space_group": "F-43m", "property": "a dopant's or impurity's charge states, levels and formation energy", "of": {"defect": "Mo on In's site"}, "series": ["Guests on In's site in InAs (F-43m)", "Mo on In's site in different crystals"], "results": {"r²SCAN+rVV10": {"method": {"name": "r²SCAN+rVV10 supercell at one k-point, searched from several starting structures in PBEsol, corrected for its size, and set against HSE06's band edges, with the energies of the states that are stable or nearly so from a larger supercell of 128 atoms at four k-points", "program": "VASP 6.6.1 for the supercells and the alignment of the band edges, and our DFT code for the host's permittivities, gap in HSE06 and competing phases, with our own scripts for the search, the relaxations and the size correction", "known_error": "As it's run here, against 33 measured levels of 4d and 5d metals on a site (21 in Si or Ge), this method was 0.18 eV off on average, or 14% of the gap (35% at worst), and mostly too high, where guessing mid-gap is 26% off. Any that it didn't find in the gap (5) count as at its edge. That passed our mark. For impurities of all sorts it missed our pass mark in Ge, since it lacked over a fifth of the levels and it often mistook the change from one guest to another: 29 levels were 24% of the gap off on average, and mostly too high. The tests of the method as it's run here weren't blind: the calculation, and our rules for which values count, were refined after results on those cases had been seen, though nothing was fitted to them. Formation energies were checked only for 8 interstitial 3d metals in Si, and were 0.43 eV (16%) from measured ones on average, and mostly too low.", "formation_energies": "They are VASP's, all shifted by under 0.01 eV, which is our DFT code's difference from it on single points at a charge of +1, each with its own elements. That is because VASP's PAW files here are lighter."}, "values": {"host_band_gap_in_HSE06_eV": 0.43, "stable_charges": [1, 0], "further_charges_may_be_stable": true, "transition_levels": [{"charges": "+1/0", "above_valence_band_eV": null, "below_conduction_band_eV": null}], "formation_energy_with_fermi_level_at_valence_band_top_eV": {"+2": 2.08, "+1": 1.65, "0": null}, "formation_energy_with_fermi_level_in_mid_gap_eV": 1.86, "growth_for_these_energies": {"favours_the_defect": "most", "chemical_potentials_from_elements_at_0_K_eV": {"Mo": -0.35, "In": -0.43}, "in_equilibrium_with": ["solid Mo₂As₃ from the Materials Project", "solid Mo₅As₄ from the Materials Project"]}, "unpaired_electrons": {"+1": 2}}, "bader_charges": {"method": "Bader's partition of r²SCAN+rVV10's density in our DFT code, on VASP's structures and spins, in units of e. They are usually much smaller than formal charges.", "by_the_cell's_charge": {"+1": {"guest": 0.96, "atom_that_it_replaces": 0.84, "nearest_neighbours": [{"element": "As", "count": 4, "mean_charge": -0.81, "in_the_perfect_crystal": -0.84}]}}}, "second_code": {"method": "Our DFT code repeated the stable states in r²SCAN+rVV10 as single points on VASP's structures and spins, with its own PAW files and its own energies of the elements. It then searched each for a lower electronic state, with the spin free and the atoms held. The structures, the band edges, any change in a larger supercell and any hydrogen-like estimate are taken from the first calculation, so those aren't checked.", "formation_energy_from_the_elements_in_mid_gap": {"VASP_eV": 1.93, "dft_eV": 1.94, "difference_as_percent": 0.2}, "search_by_charge": {"+1": "It found no state more than 0.05 eV lower."}}}, "HSE06": {"method": {"name": "HSE06 supercell at one k-point, with the atoms relaxed from where r²SCAN+rVV10 left them after a search in PBEsol, and corrected for its size, with r²SCAN+rVV10's changes of energy in a larger supercell of 128 atoms at four k-points", "program": "Our DFT code, after the semilocal runs in VASP 6.6.1, with our own scripts for the search, the relaxations and the size correction", "known_error": "As it's run here, against 33 measured levels of 4d and 5d metals on a site (21 in Si or Ge), this method was 0.12 eV off on average, or 10% of the gap (32% at worst), and mostly too high, where guessing mid-gap is 26% off. Any that it didn't find in the gap (6) count as at its edge. That passed our mark. For impurities of all sorts it missed our pass mark in Ge, since it lacked over a fifth of the levels and it often mistook the change from one guest to another: 30 levels were 24% of the gap off on average, and mostly too high. The tests of the method as it's run here weren't blind: the calculation, and our rules for which values count, were refined after results on those cases had been seen, though nothing was fitted to them."}, "values": {"host_band_gap_eV": 0.43, "stable_charges": [1, 0], "further_charges_may_be_stable": true, "transition_levels": [{"charges": "+1/0", "above_valence_band_eV": null, "below_conduction_band_eV": null}]}}, "DD-RSH-CAM": {"method": {"name": "DD-RSH-CAM supercell at one k-point, with the atoms relaxed from where r²SCAN+rVV10 left them after a search in PBEsol, and corrected for its size, with r²SCAN+rVV10's changes of energy in a larger supercell of 128 atoms at four k-points", "program": "Our DFT code, after the semilocal runs in VASP 6.6.1, with our own scripts for the search, the relaxations and the size correction", "known_error": "As it's run here, against 31 measured levels of 4d and 5d metals on a site (21 in Si or Ge), this method was 0.17 eV off on average, or 13% of the gap (32% at worst), and mostly too high, where guessing mid-gap is 25% off. Any that it didn't find in the gap (6) count as at its edge. That passed our mark. It gave no value for 2 more. For impurities of all sorts it missed our pass mark in Ge, since it lacked over a fifth of the levels and it often mistook the change from one guest to another: 30 levels were 23% of the gap off on average, and mostly too high. The tests of the method as it's run here weren't blind: the calculation, and our rules for which values count, were refined after results on those cases had been seen, though nothing was fitted to them."}, "values": {"host_band_gap_eV": 0.53, "stable_charges": [1, 0], "further_charges_may_be_stable": true, "transition_levels": [{"charges": "+1/0", "above_valence_band_eV": null, "below_conduction_band_eV": null}]}}}, "agreement": "The functionals r²SCAN+rVV10, HSE06 and DD-RSH-CAM agree that this defect can turn positive (a donor level), and that it is stable at a charge of +1 and 0. A level counts here however deep it is, and needn't dope the crystal. Further charges may be stable in each. No level has a value in two of them. Levels that aren't settled in r²SCAN+rVV10, HSE06 and DD-RSH-CAM are left out of this comparison, and may differ more. These results aren't independent: the hybrids start from r²SCAN+rVV10's structures and spins, or from each other's, and try no other charge, and r²SCAN+rVV10 takes HSE06's band edges.", "formation_energy_from_the_elements_in_mid_gap": {"about": "The guest comes from its element at 0 K, and any atom that it replaces returns to its own, so no compound limits their chemical potentials. The Fermi level is in the middle of HSE06's gap, and each method has its own lowest charge there. The elements have r²SCAN's structures and magnetic orders in each method, but for weak moments and moves worth under 0.05 eV, and any change that r²SCAN found in a larger supercell is added in each. Unless it's noted otherwise, the r²SCAN and rev-vdW-DF2 values are VASP's, shifted by our DFT code's difference from it on single points in r²SCAN. The HSE06 value comes from the same code and supercells as its levels, with no dispersion forces. The rev-vdW-DF2 value comes from single points in VASP on r²SCAN's structures and spins, at each charge within 0.5 eV of the lowest in r²SCAN. HSE06's and rev-vdW-DF2's formation energies haven't been checked against measurements.", "r²SCAN+rVV10": {"program": "VASP, shifted towards our DFT code", "charge": 1, "energy_eV": 1.94}, "HSE06": {"no_value": "It isn't settled in this method."}, "rev-vdW-DF2": {"program": "VASP, shifted towards our DFT code", "charge": 1, "energy_eV": 1.91}, "agreement": {"on_the_sign": "they agree", "spread_eV": 0.03, "spread_as_percent_of_the_mean_size": 2}}, "explaining_quantities": {"about": "These are for the first supercell, and the charges that came out stable, except those whose energy is only an estimate. Each functional relaxes from the last one's structure, and stops once it's predicted to gain under 8 meV more (16 in r²SCAN, after its first step), so distances may be a few hundredths of an Å off its own minimum, or still the last one's. One k-point can split bonds that should be equal, by as much as 6% for a soft centre in a narrow gap, and so a splitting of that size doesn't show a real distortion. A guest's move off its site may be false too. Orbitals are Kohn–Sham ones at the supercell's one k-point, which misses the band edges, and count from that functional's own valence-band top with no correction for the cell's charge, so they aren't transition levels. The nearest atoms needn't all be bonded.", "host_band_edges_on_r²SCAN+rVV10's_structure_with_the_mean_potentials_aligned": {"r²SCAN+rVV10": {"valence_band_top_eV": 0.0, "conduction_band_bottom_eV": 0.13}, "HSE06": {"valence_band_top_eV": -0.16, "conduction_band_bottom_eV": 0.26}}, "host_static_permittivity_in_HSE06_principal_values": [14.7, 14.7, 14.7], "r²SCAN+rVV10": {"moments_and_shares": "within VASP's atomic spheres", "nearest_atoms_of_the_replaced_atom_Å": {"As": [2.63, 2.63, 2.64, 2.64]}, "by_charge": {"+1": {"nearest_atoms_Å": {"As": [2.49, 2.49, 2.49, 2.49]}, "guest_off_its_site_Å": 0.07, "largest_move_of_a_host_atom_Å": 0.19, "the_cell's_moment_μB": 2, "moment_on_the_guest_μB": 1.66, "highest_filled_orbital": {"eV": -0.22, "percent_on_the_guest": 11}, "lowest_empty_orbital": {"eV": 0.78, "percent_on_the_guest": 48}}}}, "HSE06": {"moments_and_shares": "Hirshfeld's and Voronoi's, in our DFT code", "nearest_atoms_of_the_replaced_atom_Å": {"As": [2.63, 2.63, 2.64, 2.64]}, "by_charge": {"+1": {"is_settled": false, "no_atom_moved_in_this_functional": true, "nearest_atoms_Å": {"As": [2.49, 2.49, 2.49, 2.49]}, "guest_off_its_site_Å": 0.07, "largest_move_of_a_host_atom_Å": 0.19, "the_cell's_moment_μB": 2, "moment_on_the_guest_μB": 1.74, "highest_filled_orbital": {"eV": -0.28, "percent_on_the_guest": 2}, "lowest_empty_orbital": {"eV": 1.12, "percent_on_the_guest": 35}}}}, "DD-RSH-CAM": {"moments_and_shares": "Hirshfeld's and Voronoi's, in our DFT code", "nearest_atoms_of_the_replaced_atom_Å": {"As": [2.63, 2.63, 2.64, 2.64]}, "by_charge": {"+1": {"is_settled": false, "no_atom_moved_in_this_functional": true, "nearest_atoms_Å": {"As": [2.49, 2.49, 2.49, 2.49]}, "guest_off_its_site_Å": 0.07, "largest_move_of_a_host_atom_Å": 0.19, "the_cell's_moment_μB": 2, "moment_on_the_guest_μB": 1.83, "highest_filled_orbital": {"eV": -0.26, "percent_on_the_guest": 2}, "lowest_empty_orbital": {"eV": 1.16, "percent_on_the_guest": 34}}}}}, "structure": {"host": {"relaxed_in": "r²SCAN+rVV10", "relaxed_by": "our DFT code", "cell": {"a": 6.082}, "sites": [["In", "4a", 0, 0, 0], ["As", "4c", 0.25, 0.25, 0.25]], "starting_structure": "a measured one from the Crystallography Open Database"}, "defect_in_r²SCAN+rVV10": {"supercell_vectors_Å": [[9.123, 0.0, -9.123], [0.0, 9.123, -9.123], [9.123, 9.123, 0.0]], "the_16_nearest_atoms_from_the_guest_by_charge_Å": {"+1": [["As", 1.41, 1.49, 1.4], ["As", -1.41, 1.5, -1.4], ["As", -1.46, -1.39, 1.47], ["As", 1.48, -1.39, -1.46], ["In", -0.01, -2.97, -3.04], ["In", -3.05, -2.97, -0.02], ["In", 0.03, -2.97, 3.06], ["In", 3.06, -2.97, 0.04], ["In", -3.03, 0.07, -3.03], ["In", 3.04, 0.07, 3.04], ["In", -3.04, 0.11, 3.05], ["In", 3.06, 0.11, -3.04], ["In", 0.04, 3.11, -3.03], ["In", -3.03, 3.11, 0.04], ["In", -0.02, 3.11, 3.04], ["In", 3.04, 3.11, -0.03]]}}}, "notes": {"on all the methods": ["Charges from +3 to −3 were calculated, in a supercell of 54 atoms whose images lie 12.9 Å apart. There, at one mean-value k-point, away from Γ, VASP relaxed 39 defect structures with PBEsol, and then, with r²SCAN+rVV10, the best at each charge that the defect held. A relaxation stops, often at its first step in the second functional, once it is predicted to gain under 4 meV more in the first or 8 meV in the second (16 after its first step), and that gain is counted. One that runs out of steps may have up to 50 meV left. The size correction (after Kumagai and Oba) uses a static permittivity of 14.7, from our DFT code's perturbation theory with HSE06. Of the structures in PBEsol, 12 began from random distortions, at charges of +2, +1 and 0. Where PBEsol left other forms near the best there, the lowest few were relaxed in r²SCAN+rVV10 too. That stage found no clearly lower state that is counted.", "Only the nearest neighbours are listed, so longer bonds may be left out.", "Every value leaves out spin–orbit coupling, which in r²SCAN+rVV10 narrows the host's gap by 0.11 eV (80%).", "The host was relaxed with its symmetry kept. On a coarser k-mesh that both codes took, VASP's gap with the supercell's PAW files differs from our DFT code's in HSE06 by −0.006 eV (−1.5%), and in DD-RSH-CAM by −0.042 eV (−7.8%). The conduction-band bottom is set by our DFT code's gap, so depths below it from VASP's cells would change by as much against VASP's own.", "DD-RSH-CAM's share of exact exchange comes from the electronic permittivity in HSE06, since r²SCAN nearly closes the gap, and wasn't made self-consistent. Fitted to the screening in the random-phase approximation on r²SCAN's bands, its inverse range is 1.17 Å⁻¹.", "Spin–orbit coupling closes the host's gap in r²SCAN, or nearly does, and may invert its bands, so that gap's change may understate how far the edges move.", "The search can still miss a lower structure. In 91 settled defects of a random sample, twelve further random starting structures at each charge that they held lowered the least energy at some Fermi level by over 0.1 eV in 11, in r²SCAN's first supercell. The median of those falls was 0.4 eV (17% of the gap), and the largest 1.9 eV. Counting unstable charges too, 27 of 424 states fell by over 0.1 eV. This record's values include no such further random structures.", "To scale any error here, 0.1 eV is 23% of this crystal's gap in HSE06. The tests and other runs of ours that the methods' notes cite mostly used earlier builds of the programs."], "on r²SCAN+rVV10": ["Aligned by the mean electrostatic potential, HSE06's valence-band top lies 0.16 eV below r²SCAN+rVV10's, and its conduction-band bottom 0.14 eV above r²SCAN+rVV10's, whose gap is 0.13 eV with the supercell's settings. Unless it is said below, a deep level stays put while those edges move, so its depth changes by that edge's shift.", "With r²SCAN+rVV10, VASP also relaxed the states that are stable or nearly so in a larger supercell, of 128 atoms whose images lie 17.2 Å apart, and corrected them likewise. That changed their energies by 0.00 eV at +1 and +0.13 eV at 0. In that cell they and the perfect crystal were last relaxed with four k-points in place of one, which by itself changed their energies by up to 0.06 eV. The results include those changes, while the structures are the first cell's. Any other charge takes the change of the nearest one that was repeated. Counting from the valence-band top, the first cell alone gave (+1/0) not settled.", "Where one more hole or electron leaves the structure and the other spins much as they were, the number of such carriers that are taken to move with their band edge grows by at most one, and beyond the stable charges it doesn't fall. ", "The level (+1/0) isn't given: a further electron may well be held like the one before it, but this method can't show how deeply. It isn't known whether the defect can turn negative.", "At a charge of +1, with two unpaired electrons and 82% of the atoms' spin on one Mo, it has 4 As at 2.49 Å, where In had 4 As at 2.63 Å.", "Where Mo has a partly filled d or f shell, its levels are less sure, since r²SCAN misplaces such a shell.", "These further numbers aren't settled. By r²SCAN+rVV10's own states, at +3, +2, +1, 0, −1, −2 and −3, (+1/0) lies 0.41 eV inside the conduction band.", "These numbers aren't settled, and are only for information. With the Fermi level at the valence-band top, the formation energy came out at 2.07 eV or less at a charge of 0. A bound isn't a run's energy, but that of the next charge with a weakly bound carrier added.", "With the Fermi level at the valence-band top, the formation energy is 2.68 eV at a charge of +3, 3.82 eV at −1, 5.53 eV at −2 and 7.46 eV at −3. By these runs those charges are never stable, and in a larger cell the defect may not keep them.", "At a charge of +2, where it isn't stable, the last carriers may be the band's own, which only so small a cell holds near the defect.", "The chemical potentials rest on energies at 0 K in r²SCAN+rVV10, by our DFT code, of the elements, the host and any competing phases, each relaxed within its symmetry and searched for lower magnetic states in small cells. Those phases were picked from lists of known and predicted crystals by earlier calculations and learned potentials' estimates, so one may have been missed. Unmeasured cells that seem to be only the host with a little of the guest weren't counted."], "on HSE06": ["Our DFT code then relaxed the perfect cell and nine of the defect's structures in HSE06, on the same lattice but without dispersion forces. The perfect cell's atoms hardly moved. The valence-band top is the perfect cell's highest level, moved by HSE06's step from its k-point to the true top, and the gap of 0.4 eV is HSE06's by our DFT code.", "At each structure's end our DFT code searched for a lower electronic state, with the net spin free. The atoms were held in that search, so it can miss a state that is lower only once they have moved. For the states that count it found none more than 0.03 eV lower.", "With r²SCAN+rVV10, VASP also relaxed the states that are stable or nearly so in a larger supercell, of 128 atoms whose images lie 17.2 Å apart, and corrected them likewise. That changed their energies by 0.00 eV at +1 and +0.13 eV at 0. In that cell they and the perfect crystal were last relaxed with four k-points in place of one, which by itself changed their energies by up to 0.06 eV. HSE06 wasn't run in that cell, and its energies at those charges are given the same changes. Any other charge takes the change of the nearest one that was repeated.", "As the Fermi level rises through the gap, the defect's charge goes from +1 to 0. (+1/0) isn't settled: at a charge of 0, a further electron may well be held like the one before it, but this method can't show by how much. It isn't known whether the defect can turn negative.", "Counting from the valence-band top, the study from r²SCAN+rVV10's energies, in the same gap, has (+1/0) not settled.", "At a charge of +1, with two unpaired electrons and 85% of the atoms' spin on one Mo, it has 4 As at 2.49 Å, where In had 4 As at 2.63 Å.", "In HSE06 some of the charge is in a band at a charge of +2, so that state is left out.", "The defect's own relaxation in HSE06 gained 0.01 eV at +3, 0.00 eV at +1, 0.01 eV at 0, 0.01 eV at −1, 0.01 eV at −2 and 0.00 eV at −3.", "Where Mo has a partly filled d or f shell, its levels are less sure, since its starting structures and spins come from semilocal functionals, and a hybrid too can misplace such a shell.", "These further numbers aren't settled. By HSE06's own states, at +3, +2, +1, 0, −1, −2 and −3, (+1/0) lies 0.34 eV inside the conduction band."], "on DD-RSH-CAM": ["Our DFT code then relaxed the perfect cell and nine of the defect's structures in DD-RSH-CAM, on the same lattice but without dispersion forces. The perfect cell's atoms hardly moved. The valence-band top is the perfect cell's highest level, moved by DD-RSH-CAM's step from its k-point to the true top, and the gap of 0.5 eV is DD-RSH-CAM's by our DFT code. DD-RSH-CAM's share of exact exchange falls from 100% at short range to 8% at long range, which is the inverse of the crystal's electronic permittivity, and is half way between at 0.4 Å.", "At each structure's end our DFT code searched for a lower electronic state, with the net spin free. The atoms were held in that search, so it can miss a state that is lower only once they have moved. At a charge of −1 the state that counts is that search's, with four unpaired electrons, and lies 0.26 eV below the state with no net spin from which the search began, which is part of its gain on relaxing.", "With r²SCAN+rVV10, VASP also relaxed the states that are stable or nearly so in a larger supercell, of 128 atoms whose images lie 17.2 Å apart, and corrected them likewise. That changed their energies by 0.00 eV at +1 and +0.13 eV at 0. In that cell they and the perfect crystal were last relaxed with four k-points in place of one, which by itself changed their energies by up to 0.06 eV. DD-RSH-CAM wasn't run in that cell, and its energies at those charges are given the same changes. Any other charge takes the change of the nearest one that was repeated.", "As the Fermi level rises through the gap, the defect's charge goes from +1 to 0. (+1/0) isn't settled: at a charge of 0, a further electron may well be held like the one before it, but this method can't show by how much. It isn't known whether the defect can turn negative.", "Counting from the valence-band top, the study from r²SCAN+rVV10's energies, in HSE06's gap of 0.4 eV, has (+1/0) not settled.", "At a charge of +1, with two unpaired electrons and 85% of the atoms' spin on one Mo, it has 4 As at 2.49 Å, where In had 4 As at 2.63 Å.", "In DD-RSH-CAM some of the charge is in a band at a charge of +2, so that state is left out.", "The defect's own relaxation in DD-RSH-CAM gained 0.02 eV at +3, 0.00 eV at +1, 0.02 eV at 0, 0.27 eV at −1, 0.01 eV at −2 and 0.01 eV at −3.", "Where Mo has a partly filled d or f shell, its levels are less sure, since its starting structures and spins come from semilocal functionals, and a hybrid too can misplace such a shell.", "These further numbers aren't settled. By DD-RSH-CAM's own states, at +3, +2, +1, 0, −1, −2 and −3, (+1/0) lies 0.22 eV inside the conduction band."]}, "run_times": ["HSE06 single point, with a search for lower states, in our DFT code (54 atoms): 255 s on 8 vCPUs (AMD EPYC).", "HSE06 relaxation, with a search for lower states, in our DFT code (54 atoms): 146 s on 8 vCPUs (AMD EPYC).", "HSE06 band edges of the host in our DFT code (2 atoms): 5 s on 16 vCPUs (AMD EPYC).", "HSE06 relaxation, with a search for lower states, in our DFT code, 9 runs (54 atoms): 15 to 49 s each on one H200.", "DD-RSH-CAM single point, with a search for lower states, in our DFT code (54 atoms): 230 s on 8 vCPUs (AMD EPYC).", "DD-RSH-CAM relaxation, with a search for lower states, in our DFT code (54 atoms): 110 s on 8 vCPUs (AMD EPYC).", "DD-RSH-CAM band edges of the host in our DFT code (2 atoms): 8 s on 16 vCPUs (AMD EPYC).", "DD-RSH-CAM relaxation, with a search for lower states, in our DFT code, 9 runs (54 atoms): 22 to 56 s each on one H200.", "HSE06 single point of a reference in our DFT code, 2 runs (1 atoms): 11 to 15 s each on 8 vCPUs (AMD EPYC).", "r²SCAN+rVV10 single point, with a search for lower states, in our DFT code, 2 runs (54 atoms): 45 to 66 s each on 8 vCPUs (AMD EPYC).", "r²SCAN+rVV10 single point of a reference in our DFT code, 2 runs (1 atoms): 3 to 4 s each on 8 vCPUs (AMD EPYC)."]}